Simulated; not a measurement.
{"formula": "CsAlH2", "space_group": "Cmcm", "property": "band gap", "method": {"name": "HSE06, without phonons or spin–orbit coupling, but for the values that name the coupling", "program": "dft", "known_error": "In our tests on 150 semiconductors to which it gave 1 to 4 eV, HSE06 missed the measured gap by 0.3 eV on average, and was up to about 1 eV too narrow in ionic ones."}, "structure": {"cell": {"a": 6.087, "b": 12.906, "c": 4.869}, "sites": [["Cs", "4c", 0, 0.1478, 0.25], ["Al", "4c", 0, 0.4527, 0.25], ["H", "8g", 0.2094, 0.3688, 0.25]], "relaxed_in": "r²SCAN", "starting_structure": "a calculated one from the Open Quantum Materials Database"}, "values": {"band_gap_eV": 1.39, "gap_type": "direct", "valence_top_at": "Γ", "conduction_bottom_at": "Γ", "least_direct_gap_eV": 1.39, "band_gap_with_spin_orbit_eV": 1.39}, "ground_state": {"method": "r²SCAN", "program": "dft", "energy_above_hull_meV_per_atom": 2, "band_gap_eV": 1.04, "magnetic_order": "none"}, "notes_on_the_results": {"notes": ["Spin–orbit coupling doesn't change the gap in r²SCAN on this structure, and so is taken not to change HSE06's."]}, "run_times": {"this_property": ["HSE06 single point with band energies (8 atoms, 90 k-points, bands at 3 k-points): 9 s on 16 vCPUs (Intel Xeon).", "r²SCAN+SOC single point with band energies (8 atoms, 48 k-points, with a search for the band edges over many further k-points): 7 s on 16 vCPUs (Intel Xeon).", "Together these used 4.3 vCPU-minutes.", "Of these, the runs added for a study of the band edges with spin–orbit coupling (methods run: r²SCAN+SOC) used 1.9 vCPU-minutes.", "A calculation may also rest on runs that weren't added for it."]}}